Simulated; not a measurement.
{"formula": "Nd2Pt2O7", "space_group": "Fd-3m", "property": "dielectric response", "method": {"name": "r²SCAN perturbation theory, at 0 K", "program": "our DFT code", "known_error": "In our tests against measurements, in r²SCAN, electronic permittivities over 5, in transition metals' compounds, were typically 16% too high (12 crystals), and static ones under 20 in those compounds were 13% off (10, mostly measured at room temperature); in oxides with 4f in the core, three electronic ones were within 7% and four static ones under 30 were 1 to 22% off."}, "notes": ["In our tests on crystals that have gaps under 1.5 eV and no Pb or Bi, the electronic permittivity was up to 40% off.", "The indices and the reflectance, at normal incidence, hold well below the gap and above the vibrations, and the polarisability is by Clausius and Mossotti's relation.", "Tensors have x along a and y in the plane of a and b, and a Born tensor is that of the atom at its site's listed position, with a row for each direction of the field. An element's sites are numbered in the structure's order.", "The listed frequencies are harmonic, at Γ and transverse, with each degenerate set given once. Stability away from Γ wasn't calculated.", "The values leave out spin–orbit coupling.", "The remaining notes are on the crystal's structure and ground state.", "Nd is calculated as trivalent, with its 4f electrons held in the core, so their moment and levels are left out. Its PAW file is pslibrary's, regenerated with an added f projector that was set by agreement with VASP.", "In our tests on compounds of Rh, Ir, Pd, Pt or Au with oxygen or a halogen, the gap in r²SCAN was typically 30 to 50% narrower than HSE06's, which may itself be too wide.", "The ground state's values with spin–orbit coupling are our DFT code's without it, plus the changes that VASP finds in r²SCAN, since our DFT code can't add it with our PAW files that hold 4f electrons in the core."], "values": {"static_permittivity": 15.4, "electronic_permittivity": 6.77, "ionic_permittivity": 8.65, "refractive_index": 2.6, "principal_refractive_indices": [2.601, 2.601, 2.601], "birefringence": 0.0, "reflectance_below_the_gap": 0.198, "electronic_polarisability_Å3_per_formula_unit": 22.3, "static_permittivity_tensor": [[15.4, 0, 0], [0, 15.4, 0], [0, 0, 15.4]], "electronic_permittivity_tensor": [[6.77, 0, 0], [0, 6.77, 0], [0, 0, 6.77]], "born_charges_e": [{"site": "Nd", "mean": 4.18, "tensor": [[4.18, 0.08, 0.08], [0.08, 4.18, 0.08], [0.08, 0.08, 4.18]]}, {"site": "Pt", "mean": 2.71, "tensor": [[2.71, -0.86, -0.86], [-0.86, 2.71, -0.86], [-0.86, -0.86, 2.71]]}, {"site": "O1", "mean": -2.84}, {"site": "O2", "mean": -1.82, "tensor": [[-1.31, 0, 0], [0, -2.08, -0.87], [0, -0.87, -2.08]]}], "infrared_active_frequencies_cm-1": [107, 144, 200, 314, 430, 537, 568], "permittivity_that_each_adds": [4.35, 0.85, 0.17, 0.74, 1.15, 0.05, 1.34], "other_optical_frequencies_cm-1": [65, 103, 164, 203, 211, 259, 289, 328, 343, 441, 457, 510, 510, 548, 577, 588, 610, 639], "highest_polar_longitudinal_frequency_cm-1": 636}, "structure": {"origin_choice": 2, "cell": {"a": 10.428}, "sites": [["Nd", "16c", 0, 0, 0], ["Pt", "16d", 0.5, 0.5, 0.5], ["O", "8a", 0.125, 0.125, 0.125], ["O", "48f", 0.4161, 0.125, 0.125]], "relaxed_in": "r²SCAN", "starting_structure": "a measured one from the Crystallography Open Database"}, "ground_state": {"method": "r²SCAN", "program": "our DFT code", "energy_above_hull_meV_per_atom": 0, "magnetic_order_without_4f_moments": "none"}, "notes_on_the_results": {"notes": ["Of the 8.65 that the ions add to the mean permittivity, 4.35 comes from the vibration at 107 cm⁻¹ (kinetic energy 51% Nd and 42% Pt), 1.34 from that at 568 cm⁻¹ (90% O) and 1.15 from that at 430 cm⁻¹ (89% O and 10% Nd). The polar vibrations' mean frequency, weighted by what each adds and taken over inverse squares, is 139 cm⁻¹.", "The lowest optical vibration's kinetic energy is 96% Nd, and the highest one's 100% O.", "The structure's symmetry forbids piezoelectricity."]}, "run_times": {"this_property": ["Our DFT code, r²SCAN DFPT Γ-point phonons, permittivity and Born charges with their ground state (22 atoms, 4×4×4 k-mesh, 4×4×4 k-mesh for the field's response in a reduced basis): 6.3 min on 16 vCPUs (AMD EPYC)."]}}